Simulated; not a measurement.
{"formula": "CsGdTe4", "space_group": "P4/nbm", "property": "refractive index and optical absorption", "method": {"name": "r²SCAN+rVV10 by independent particles, moved to HSE06's gap, without excitons, local fields, phonons or spin–orbit coupling", "program": "dft", "known_error": "We have no test on magnets, and in our tests on 54 other crystals with direct gaps over 1.2 eV, it missed the refractive index measured below the gap by 3% on average."}, "notes": ["The remaining notes are on the crystal's structure and ground state.", "r²SCAN+rVV10 can choose the wrong magnetic order, or give one to a crystal that really has none."], "caution": "Some of these results are doubtful; see the notes after them.", "structure": {"origin_choice": 2, "cell": {"a": 6.879, "c": 9.424}, "sites": [["Cs", "2a", 0.25, 0.25, 0], ["Gd", "2b", 0.25, 0.25, 0.5], ["Te", "8m", 0.1061, 0.8939, 0.3048]], "relaxed_in": "r²SCAN+rVV10", "starting_structure": "a measured one from the Crystallography Open Database"}, "values": {"refractive_index_at_long_wavelengths": 3.0, "electronic_permittivity": 9.02, "refractive_index_at_589_nm": 3.86, "refractive_index_at_589_nm_by_polarisation": {"across c": 4.36, "along c": 2.57}, "birefringence_at_long_wavelengths": 0.845, "birefringence_at_589_nm": 1.798, "abbe_number": null, "onset_of_direct_absorption_at_1_per_μm_eV": 1.73, "onset_above_band_gap_eV": 0.96, "onset_of_direct_absorption_at_10_per_μm_eV": 1.89, "direct_absorption_at_589_nm_per_μm": 16, "efficiency_of_an_ideal_solar_cell_0.5_μm_thick_by_direct_absorption_percent": 11.7}, "ground_state": {"method": "r²SCAN+rVV10", "program": "dft", "energy_above_hull_meV_per_atom": 0, "magnetic_order": "antiferromagnetic"}, "notes_on_the_results": {"notes": ["Every transition is moved up by 0.28 eV, which makes the least direct gap 0.90 eV, as in HSE06. The band gap in HSE06 is 0.77 eV, and without phonons nothing is absorbed between the two.", "The transition across r²SCAN+rVV10's least direct gap is forbidden or nearly so: its Kane energy 2|p|²/m is under 0.01 eV. The first transition at that point whose mean Kane energy is 1 eV or more lies 1.42 eV higher.", "Direct absorption that is under 1 per μm, but can still matter in a thick piece, begins at the least direct gap of 0.90 eV.", "Some polarisation reaches 1 per μm at 1.62 eV, and at 1.87 eV all of them do, a spread of 0.25 eV. By axis, it is first reached at 1.70 eV across c and 1.87 eV along c.", "Up to 8 eV, the mean ε₂, smoothed, has peaks of 12 at 3.0 eV and 10 at 3.7 eV.", "Light of 589 nm lies above the direct gap, so the index there is the real part of a complex one, which we haven't tested and which can change fast with the wavelength. The mean index doesn't rise from 656 nm to 486, where it is 3.93 and 3.53, so it has no Abbe number.", "Sunlight (AM1.5G) offers 56.1 mA/cm² above the band gap of 0.77 eV, of which a film 500 nm thick on a mirror, with no reflection at its front, absorbs 26.8 by direct transitions. With only the radiative loss of a perfect absorber with that gap, a film's efficiency would be 11.7%.", "In a magnet one shift for all transitions is crude, and those within an ion's own shell, which colour many such crystals, are missing. Local fields, which are strong in a molecule or a molecular ion, would lower the index most along its bonds, and can halve the birefringence. If p, d or f levels of Te form a band edge, spin–orbit coupling mixes them, which can brighten a weak or forbidden transition, though not one that parity forbids, and can shrink the spread between polarisations. r²SCAN+rVV10 misplaces the f levels of Gd, so the transitions from or to them are unreliable.", "The order of its spins splits polarisations that the given structure makes alike, so the spread of the onsets is unsure, and the birefringence may owe something to that order.", "The onsets share the error of HSE06's gap. In our tests on 27 semiconductors to which it gave under 1 eV, HSE06 missed the measured gap by 0.2 eV on average.", "The remaining notes are on the crystal's structure and ground state.", "In r²SCAN+rVV10, a gap as narrow as this crystal's is often half the real one, or less."]}, "run_times": {"this_property": ["HSE06 single point with band energies (24 atoms, 8 k-points, bands at 5 k-points, spin-polarised): 2.2 min on 32 vCPUs (AMD EPYC).", "PBEsol+U single point, 2 runs (24 atoms, 4 k-points, spin-polarised): 21 to 27 s each on 4 vCPUs (AMD EPYC).", "PBEsol+U search for the lowest filling of the orbitals (24 atoms, 4 k-points, spin-polarised, light settings): 2.1 min on 4 vCPUs (AMD EPYC).", "HSE06 single point with band energies (24 atoms, 8 k-points, bands at 5 k-points, spin-polarised): 13 min on 32 vCPUs (AMD EPYC).", "r²SCAN+rVV10 single point with independent-particle optics, 2 runs (24 atoms, 48 k-points, spin-polarised): 2.5 min (1 k-point for the optics, 89 empty bands) and 2.7 h (198 empty bands) on 16 vCPUs (AMD EPYC).", "Together these used 52 vCPU-hours."]}}